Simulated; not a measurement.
{"formula": "CmCr2B6", "space_group": "Immm", "property": "electric field gradients and quadrupole couplings", "method": {"name": "r²SCAN", "program": "dft", "known_error": "In our tests on 74 crystals, none a known magnet or with a U, 83 quadrupole couplings lay typically 10% from the measured ones, but small ones can be far off, and in four salts with nearly degenerate d orbitals Fe's Mössbauer splittings were mostly 1.6 to 3 times too large."}, "notes": ["The gradients are for atoms at rest. Vzz is the tensor's principal value of largest size. A coupling is the size of eQVzz/h, for the isotope's tabulated quadrupole moment Q (Stone, IAEA, INDC(NDS)-0833, 2021). A site's number counts its element's sites in the structure's order.", "Spin–orbit coupling is left out, which can move the gradients at and beside Cm. In our tests it moved some heavy elements' by next to nothing, and Bi's in Bi₂Se₃ by over half.", "The gradients are those of the magnetic state, whose order, uneven filling of the orbitals or slight distortion can give a site a gradient or an asymmetry that the structure's symmetry forbids. Where it makes a site's atoms differ, the largest is given. An NQR line leaves out the hyperfine field of that order, which would split it.", "The remaining notes are on the crystal's structure and ground state.", "Nearly all the compounds of Cm from which the hull is built are copies of like elements' compounds, so a missing competing phase is likelier than usual.", "r²SCAN can give a metal moments that are too large, or that the real one lacks, and can choose the wrong order."], "caution": "Some of these results are doubtful; see the notes after them.", "structure": {"cell": {"a": 3.061, "b": 6.519, "c": 8.288}, "sites": [["Cm", "2a", 0, 0, 0], ["Cr", "4j", 0.5, 0, 0.3445], ["B", "4h", 0, 0.1409, 0.5], ["B", "8l", 0, 0.2373, 0.3033]], "relaxed_in": "r²SCAN", "starting_structure": "a calculated one, made by putting other elements into a structure from the Materials Project or the Crystallography Open Database, with its cell estimated from like compounds, by learned potentials and a fit to DFT's volumes"}, "values": {"sites": {"Cm": {"Vzz_1e21_V_per_m2": null}, "Cr": {"Vzz_1e21_V_per_m2": 5.12, "asymmetry": 0.4, "isotope": "53Cr", "quadrupole_coupling_size_MHz": 18.6, "highest_NQR_line_MHz": 9.53}, "B1": {"Vzz_1e21_V_per_m2": -0.37, "asymmetry": 0.09, "Vzz_axis": "along c", "isotope": "11B", "quadrupole_coupling_size_MHz": 0.368, "highest_NQR_line_MHz": 0.184}, "B2": {"Vzz_1e21_V_per_m2": 0.78, "asymmetry": 0.85, "Vzz_axis": "at 62° to its shortest bond (to B)", "isotope": "11B", "quadrupole_coupling_size_MHz": 0.763, "highest_NQR_line_MHz": 0.425}}}, "ground_state": {"method": "r²SCAN", "program": "dft", "energy_above_hull_meV_per_atom": 0, "magnetic_order": "ferrimagnetic"}, "notes_on_the_results": {"notes": ["In 10²¹ V/m², Vzz comes out as −15.1 (asymmetry 0.96) at Cm. That isn't given as a value, since the f shell may be partly filled, and this calculation can't be relied on for which of its orbitals are filled.", "By Löwdin's projections, B1's p orbital along the axis of Vzz holds 0.87 electrons, and the two across it 0.85 each on average; B2's p orbital along the axis of Vzz holds 0.79 electrons, and the two across it 0.87 each on average. These counts move charge from anions to cations, so they compare only between sites with like neighbours, and to about 0.03 electron. In our tests an imbalance of under 0.2 electron followed the gradient poorly.", "At Cr, a coarser mesh of k-points may change the gradient by up to a quarter, or by 0.04 × 10²¹ V/m² where it is small.", "Where the asymmetry is near 1, Vzz's sign and axis say little."]}, "run_times": {"this_property": ["r²SCAN single point with electric field gradients, 2 runs (9 atoms, spin-polarised): 36 s (2,304 k-points) and 77 s (5,120 k-points) on 16 vCPUs (Intel Xeon).", "r²SCAN single point (9 atoms, 1,152 k-points, spin-polarised): 38 s on 16 vCPUs (Intel Xeon).", "Together these used 40 vCPU-minutes."]}}